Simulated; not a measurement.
{"formula": "ScZr3Ir2", "space_group": "Pmc2_1", "property": "electric field gradients and quadrupole couplings", "method": {"name": "r²SCAN", "program": "dft", "known_error": "These runs use's own PAW data, which differ from the ground state's."}, "notes": ["The gradients are for atoms at rest. Vzz is the tensor's principal value of largest size. A coupling is the size of eQVzz/h, for the isotope's tabulated quadrupole moment Q (Stone, IAEA, INDC(NDS)-0833, 2021). A site's number counts its element's sites in the structure's order.", "Spin–orbit coupling is left out, which can move the gradients at and beside Ir. In our tests it moved some heavy elements' by next to nothing, and Bi's in Bi₂Se₃ by over half."], "caution": "Some of these results are doubtful; see the notes after them.", "structure": {"cell": {"a": 4.531, "b": 8.142, "c": 6.652}, "sites": [["Sc", "2a", 0, 0.0751, 0], ["Zr", "2a", 0, 0.3311, 0.3623], ["Zr", "2b", 0.5, 0.1629, 0.66], ["Zr", "2b", 0.5, 0.4231, 0.0167], ["Ir", "2a", 0, 0.3372, 0.7635], ["Ir", "2b", 0.5, 0.1671, 0.2595]], "relaxed_in": "r²SCAN", "starting_structure": "a calculated one from the Alexandria database"}, "values": {"sites": {"Sc": {"Vzz_1e21_V_per_m2": -1.45, "asymmetry": 0.35, "isotope": "45Sc", "quadrupole_coupling_size_MHz": 7.7, "highest_NQR_line_MHz": 1.63}, "Zr1": {"Vzz_1e21_V_per_m2": 3.84, "asymmetry": 0.67, "isotope": "91Zr", "quadrupole_coupling_size_MHz": 16.3, "highest_NQR_line_MHz": 4.56}, "Zr2": {"Vzz_1e21_V_per_m2": -4.49, "asymmetry": 0.64, "isotope": "91Zr", "quadrupole_coupling_size_MHz": 19.1, "highest_NQR_line_MHz": 5.36}, "Zr3": {"Vzz_1e21_V_per_m2": -3.95, "asymmetry": 0.22, "isotope": "91Zr", "quadrupole_coupling_size_MHz": 16.8, "highest_NQR_line_MHz": 4.99}, "Ir1": {"Vzz_1e21_V_per_m2": 21.1, "asymmetry": 0.04, "Vzz_axis": "at 36° to its shortest bond (to Sc)", "isotope": "191Ir", "quadrupole_coupling_size_MHz": 416, "highest_NQR_line_MHz": 208}, "Ir2": {"Vzz_1e21_V_per_m2": 21.1, "asymmetry": 0.0, "Vzz_axis": "at 34° to its shortest bond (to Zr)", "isotope": "191Ir", "quadrupole_coupling_size_MHz": 416, "highest_NQR_line_MHz": 208}}}, "ground_state": {"method": "r²SCAN", "program": "dft", "energy_above_hull_meV_per_atom": 0, "magnetic_order": "none"}, "notes_on_the_results": {"notes": ["By Löwdin's projections in the DFT code, Ir1's d orbitals hold 8.00 electrons, and dxy + dx²−y² − (dxz + dyz)/2 − dz² is −0.04, with z along the axis of Vzz; Ir2's d orbitals hold 8.00 electrons, and dxy + dx²−y² − (dxz + dyz)/2 − dz² is +0.02, with z along the axis of Vzz. These counts move charge from anions to cations, so they compare only between sites with like neighbours, and to about 0.03 electron. A positive imbalance makes Vzz more positive, but uneven p orbitals, which aren't counted, often outweigh it.", "The gradient at Ir1 and Ir2 is less sure than the known error says.", "At Sc, Zr1, Zr2 and Zr3, a coarser mesh of k-points may change the gradient by up to a quarter, or by 0.04 × 10²¹ V/m² where it is small."]}, "run_times": {"this_property": ["r²SCAN single point with electric field gradients (12 atoms, 792 k-points): 4.1 min on 4 vCPUs (Intel Xeon).", "r²SCAN single point with electric field gradients on a coarser k-mesh as a check (12 atoms, 360 k-points): 66 s on 4 vCPUs (Intel Xeon).", "r²SCAN single point (12 atoms, 360 k-points): 22 s on 16 vCPUs (AMD EPYC).", "Together these used 27 vCPU-minutes."]}}